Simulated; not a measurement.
{"material": "amorphous SiO₂/largely crystalline HfO₂ with an oxide layer of 75% Zr and 25% Nb", "family": "dipole layers between amorphous silica and largely crystalline hafnia", "design": {"dopant": "Nb", "codopant": "Zr", "share": 75}, "added_cations_1e14_per_cm2": {"Nb": 1.81, "Zr": 5.44}, "method": "Learned potentials made this structure. NEP89 quenched the two films, and PET-MAD relaxed them, and then, with every mass set to 25 u, melted the middle of the stack at 5000 K, held it at 3200 K for 4.5 ps, cooled it to 1400 K in 9 ps and then to 100 K, and relaxed it. r²SCAN at 500 eV (PAW, Γ point, dipole correction) then relaxed it for up to 12 steps, towards 0.12 eV/Å. Atoms tagged 0 stayed where the potentials put them, and those tagged 2 moved as one body. The undoped stacks' and crystalline oxides' values were calculated beforehand in the DFT code, with the same PAW files. A threshold shift is the vacuum step of a blank, which is the same stack with a layer of HfO₂, less this stack's.", "check_against_measurements": "This method missed its check: for six elements, differences between mean shifts were 0.32 V off, where 0.25 was allowed and predicting no change gives 0.44. That supports a large change's direction, and not its size. The other quantities are unchecked. No measured shift was compared for Nb. No measured shift was compared for Zr.", "limits": "There is no silicon channel, gate metal or fixed charge, and the layer was put at the interface by hand. The potentials have no explicit long-range electrostatics. PET-MAD's energies favour large dipoles more than r²SCAN's do, so it probably exaggerates differences between layers. The slab's free faces can set its gap. The melt's height is fixed by an assumed volume for each oxide, which the added thickness mostly repeats.", "note": "This is one small glass. Its step scatters from glass to glass by 0.6 to 1.2 V, depending on the layer, so only the mean of many is a prediction. A state's shares are as the DFT code divides it among the atoms, and another division would give other shares.", "zero_of_the_shifts": "The blank only adds HfO₂ to HfO₂, which should shift nothing, yet its vacuum step lies 0.26 ± 0.05 V from that of the stack with no layer, for an unknown cause. So the zero of these shifts is unsure by about that much, and those from the blank were mostly more negative than the measured ones. This layer's mean shift is negative from the blank and positive from the stack with no layer, so the calculation doesn't show which way it moves a threshold.", "threshold_shift_of_all_cells_V": {"mean": -0.087, "standard_error": 0.065, "cells": 128, "mean_from_the_stack_with_no_layer": 0.178}, "r2SCAN": {"vacuum_step_hafnia_less_silica_eV": -2.078, "slab_gap_eV": 3.765, "highest_filled_state_shares": {"Si": 0.03, "O": 0.95, "Hf": 0.01, "Zr": 0.02, "Nb": 0.0}, "lowest_empty_state_shares": {"Si": 0.02, "O": 0.31, "Hf": 0.01, "Zr": 0.04, "Nb": 0.63}, "threshold_shift_V": -0.324, "largest_force_left_eV_per_angstrom": 0.61, "dopants": {"Nb": {"effective_coordination_number": 4.53, "oxygen_bond_angstrom": 1.915, "share_of_its_oxygens_on_Si": 0.3, "share_of_its_oxygens_on_Hf": 0.4}, "Zr": {"effective_coordination_number": 4.87, "oxygen_bond_angstrom": 2.049, "share_of_its_oxygens_on_Si": 0.39, "share_of_its_oxygens_on_Hf": 0.61}}, "Si_O_Si_bridges": 39, "oxygens_on_one_Si": 18, "O_O_bonds": 0}, "structure_from_the_learned_potentials": {"cell_angstrom": [10.5, 10.5, 29.0], "elements": "Si O O O O O Si Si Si O O Si O O O O Si O Si O O Si Si O O O Si O O Si O O Si Si O Si O Si O O Si Si Si O O O O O Si O O O O O O O O O Si O O O Si O Si O Si O O O Si O Hf Hf Hf O O O O O O O O O O O O Hf Hf Hf O O Hf Hf Hf O Hf Hf O Hf Hf O O O O O Hf O O O Hf Hf O Hf O O O Hf O Hf O O O O O O O O Hf O O O O O O Hf Hf Hf O Hf O O O O O O O Zr Nb O O O Zr O O O O O Zr Zr O Zr O O Zr O Nb O O", "tags": "1110001011101001010110000001010001111000110010010101001010110110100101012222112221122111111211222121212111221111211122122111122222122121222111221111111111111111111111111", "positions_angstrom": [[9.344, 5.363, 11.244], [8.92, 5.37, 9.702], [5.885, 8.963, 9.829], [1.648, 9.165, 5.45], [3.771, 7.743, 5.073], [7.476, 1.032, 5.714], [8.003, 5.458, 13.79], [8.667, 5.42, 8.127], [9.887, 4.321, 15.708], [7.197, 9.796, 14.016], [4.941, 3.462, 11.126], [5.131, 8.196, 5.86], [9.385, 1.772, 11.532], [7.151, 5.95, 8.007], [3.136, 3.356, 7.016], [4.549, 10.066, 17.966], [9.757, 3.975, 6.104], [9.939, 6.764, 11.808], [4.71, 3.02, 6.988], [5.365, 0.993, 10.157], [1.838, 4.248, 9.251], [0.182, 9.459, 6.066], [2.316, 7.725, 5.769], [6.136, 0.165, 7.736], [9.752, 8.157, 5.729], [8.655, 4.036, 7.293], [6.038, 0.501, 6.176], [9.72, 9.894, 12.556], [9.465, 2.635, 5.299], [1.632, 4.354, 10.865], [4.958, 1.707, 6.05], [1.26, 6.576, 5.35], [10.224, 6.617, 5.914], [4.602, 8.5, 10.729], [4.08, 4.533, 13.314], [5.64, 2.584, 10.003], [0.666, 9.677, 17.793], [5.891, 5.716, 7.018], [1.317, 1.88, 8.317], [0.708, 3.971, 6.821], [6.292, 10.434, 9.34], [3.907, 3.262, 12.358], [0.189, 0.71, 8.476], [9.818, 6.382, 7.486], [8.062, 5.038, 12.209], [0.458, 9.828, 7.642], [9.933, 0.17, 5.351], [7.256, 2.805, 10.166], [9.016, 1.282, 6.067], [2.177, 5.78, 11.379], [6.062, 6.858, 5.844], [0.152, 0.22, 10.018], [9.345, 1.273, 7.688], [4.539, 5.926, 7.909], [3.638, 7.644, 9.744], [2.402, 7.455, 7.379], [5.188, 7.625, 11.965], [9.585, 5.311, 5.176], [10.453, 0.53, 11.614], [2.445, 3.202, 11.66], [4.741, 8.423, 7.43], [6.987, 1.442, 12.371], [1.876, 7.948, 15.287], [5.104, 2.772, 8.532], [7.897, 1.563, 10.993], [5.697, 9.625, 5.353], [1.774, 3.389, 7.886], [2.363, 9.52, 15.048], [5.662, 4.224, 6.418], [1.817, 8.63, 12.421], [3.788, 7.325, 8.186], [7.768, 0.259, 10.002], [4.346, 4.473, 23.488], [7.846, 9.725, 23.506], [6.095, 1.808, 22.391], [7.846, 0.693, 22.113], [4.213, 1.77, 13.073], [2.3, 7.828, 16.851], [6.097, 8.431, 23.875], [4.346, 3.22, 21.903], [7.849, 8.475, 21.92], [5.158, 7.163, 15.079], [6.096, 7.294, 20.249], [6.093, 5.62, 23.92], [6.092, 0.374, 23.927], [2.554, 9.637, 19.422], [6.053, 9.891, 20.108], [4.244, 5.398, 15.082], [6.004, 6.146, 18.464], [2.83, 10.227, 12.929], [5.048, 2.488, 17.98], [4.346, 0.692, 22.106], [9.388, 5.974, 18.652], [0.768, 2.839, 19.67], [4.345, 9.727, 23.502], [0.845, 0.694, 22.106], [0.845, 4.474, 23.493], [6.093, 0.71, 18.552], [4.348, 8.472, 21.919], [4.339, 8.71, 19.796], [7.844, 4.472, 23.491], [2.2, 3.97, 18.562], [2.595, 0.377, 23.924], [9.52, 5.084, 14.319], [7.781, 7.236, 18.252], [0.168, 1.968, 18.032], [2.597, 7.063, 22.4], [9.592, 3.181, 23.866], [9.544, 1.872, 20.335], [9.432, 7.3, 20.288], [4.235, 3.163, 19.684], [2.707, 6.216, 18.368], [9.598, 8.433, 23.876], [8.039, 3.086, 19.788], [9.808, 4.32, 19.7], [8.687, 3.313, 16.075], [7.846, 5.948, 22.108], [9.595, 1.811, 22.395], [6.247, 1.731, 15.366], [9.597, 7.064, 22.401], [2.597, 5.621, 23.921], [2.721, 7.257, 20.261], [9.553, 9.764, 19.646], [7.458, 4.666, 18.66], [2.614, 2.066, 20.255], [2.597, 3.181, 23.858], [0.841, 3.221, 21.909], [9.596, 0.376, 23.927], [2.596, 1.81, 22.389], [7.845, 3.221, 21.906], [0.773, 6.827, 18.675], [9.595, 5.621, 23.921], [0.847, 5.946, 22.107], [2.515, 1.411, 16.853], [0.846, 8.471, 21.919], [7.801, 8.69, 19.759], [0.845, 9.728, 23.502], [6.096, 7.063, 22.399], [6.094, 3.179, 23.86], [9.495, 0.342, 17.718], [6.107, 2.176, 20.235], [4.41, 7.404, 18.22], [4.347, 5.946, 22.102], [2.596, 8.433, 23.873], [3.856, 3.31, 15.545], [0.069, 4.275, 11.324], [2.859, 5.294, 16.586], [5.986, 8.12, 13.686], [5.929, 0.868, 13.788], [3.842, 9.781, 11.318], [9.39, 10.287, 15.781], [1.332, 0.87, 12.358], [0.768, 8.62, 19.705], [5.616, 5.1, 16.766], [2.556, 6.73, 14.408], [4.427, 5.082, 19.335], [0.33, 7.854, 14.698], [9.978, 5.426, 16.867], [9.188, 9.101, 14.261], [6.748, 3.423, 16.446], [7.604, 9.953, 18.066], [2.618, 9.973, 17.247], [0.84, 3.574, 15.543], [4.736, 9.875, 13.899], [1.222, 6.87, 12.693], [6.843, 4.656, 14.599], [2.39, 3.261, 16.589], [7.727, 1.986, 18.092], [7.859, 7.143, 13.931]]}, "structure_after_r2SCAN": {"cell_angstrom": [10.5, 10.5, 29.0], "elements": "Si O O O O O Si Si Si O O Si O O O O Si O Si O O Si Si O O O Si O O Si O O Si Si O Si O Si O O Si Si Si O O O O O Si O O O O O O O O O Si O O O Si O Si O Si O O O Si O Hf Hf Hf O O O O O O O O O O O O Hf Hf Hf O O Hf Hf Hf O Hf Hf O Hf Hf O O O O O Hf O O O Hf Hf O Hf O O O Hf O Hf O O O O O O O O Hf O O O O O O Hf Hf Hf O Hf O O O O O O O Zr Nb O O O Zr O O O O O Zr Zr O Zr O O Zr O Nb O O", "tags": "1110001011101001010110000001010001111000110010010101001010110110100101012222112221122111111211222121212111221111211122122111122222122121222111221111111111111111111111111", "positions_angstrom": [[9.349, 5.322, 11.205], [8.94, 5.273, 9.678], [5.873, 8.946, 9.851], [1.648, 9.165, 5.45], [3.771, 7.743, 5.073], [7.476, 1.032, 5.714], [8.074, 5.407, 13.738], [8.667, 5.42, 8.127], [9.807, 4.205, 15.73], [7.08, 9.657, 13.867], [4.918, 3.409, 11.129], [5.131, 8.196, 5.86], [9.373, 1.758, 11.537], [7.151, 5.95, 8.007], [3.136, 3.356, 7.016], [4.108, 9.942, 17.871], [9.757, 3.975, 6.104], [9.885, 6.76, 11.72], [4.71, 3.02, 6.988], [5.351, 0.965, 10.149], [1.838, 4.249, 9.244], [0.182, 9.459, 6.066], [2.316, 7.725, 5.769], [6.136, 0.165, 7.736], [9.752, 8.157, 5.729], [8.655, 4.036, 7.293], [6.038, 0.501, 6.176], [9.652, 9.845, 12.489], [9.465, 2.635, 5.299], [1.666, 4.31, 10.853], [4.958, 1.707, 6.05], [1.26, 6.576, 5.35], [10.224, 6.617, 5.914], [4.586, 8.478, 10.739], [4.035, 4.389, 13.339], [5.632, 2.554, 9.997], [0.231, 9.464, 17.757], [5.891, 5.716, 7.018], [1.317, 1.88, 8.317], [0.708, 3.971, 6.821], [6.286, 10.409, 9.334], [3.874, 3.156, 12.334], [0.189, 0.71, 8.476], [9.818, 6.382, 7.486], [8.088, 4.977, 12.169], [0.458, 9.828, 7.642], [9.933, 0.17, 5.351], [7.242, 2.779, 10.183], [9.016, 1.282, 6.067], [2.257, 5.711, 11.376], [6.062, 6.858, 5.844], [0.164, 0.229, 10.02], [9.345, 1.273, 7.688], [4.539, 5.926, 7.909], [3.62, 7.647, 9.741], [2.402, 7.455, 7.379], [5.14, 7.553, 11.963], [9.585, 5.311, 5.176], [10.425, 0.501, 11.614], [2.417, 3.104, 11.624], [4.741, 8.423, 7.43], [6.964, 1.394, 12.381], [1.646, 7.754, 15.231], [5.104, 2.772, 8.532], [7.882, 1.533, 11.004], [5.697, 9.625, 5.353], [1.774, 3.389, 7.886], [2.227, 9.284, 15.01], [5.662, 4.224, 6.418], [1.814, 8.504, 12.4], [3.788, 7.325, 8.186], [7.758, 0.237, 10.006], [3.805, 4.4, 23.461], [7.305, 9.653, 23.479], [5.555, 1.736, 22.364], [7.305, 0.621, 22.087], [4.175, 1.657, 13.022], [1.856, 7.63, 16.819], [5.556, 8.358, 23.848], [3.806, 3.147, 21.876], [7.309, 8.402, 21.894], [4.976, 6.998, 15.093], [5.617, 7.249, 20.202], [5.553, 5.547, 23.894], [5.552, 0.302, 23.9], [2.101, 9.537, 19.377], [5.533, 9.873, 20.046], [4.003, 5.255, 15.112], [5.567, 6.093, 18.347], [2.759, 10.113, 12.967], [3.965, 2.257, 18.027], [3.805, 0.62, 22.079], [8.88, 5.922, 18.634], [0.248, 2.757, 19.651], [3.804, 9.654, 23.476], [0.304, 0.621, 22.08], [0.305, 4.402, 23.466], [5.53, 0.704, 18.504], [3.807, 8.4, 21.892], [3.878, 8.605, 19.761], [7.303, 4.4, 23.464], [1.772, 3.92, 18.699], [2.055, 0.304, 23.897], [9.567, 4.968, 14.284], [7.31, 7.278, 18.178], [-0.226, 1.751, 18.06], [2.056, 6.99, 22.373], [9.051, 3.108, 23.84], [8.969, 1.817, 20.293], [8.917, 7.228, 20.265], [3.612, 3.153, 19.748], [2.259, 6.073, 18.361], [9.058, 8.36, 23.85], [7.504, 3.079, 19.764], [9.35, 4.24, 19.642], [8.676, 3.051, 15.929], [7.306, 5.876, 22.081], [9.054, 1.739, 22.368], [6.101, 1.636, 15.292], [9.056, 6.991, 22.374], [2.057, 5.549, 23.894], [2.242, 7.158, 20.236], [9.108, 9.659, 19.597], [7.081, 4.78, 18.811], [2.041, 1.954, 20.292], [2.056, 3.108, 23.832], [0.3, 3.148, 21.882], [9.056, 0.303, 23.901], [2.055, 1.737, 22.362], [7.304, 3.148, 21.879], [0.311, 6.696, 18.676], [9.055, 5.548, 23.894], [0.306, 5.873, 22.08], [2.011, 1.132, 16.509], [0.305, 8.399, 21.892], [7.304, 8.666, 19.717], [0.305, 9.655, 23.475], [5.556, 6.991, 22.372], [5.554, 3.106, 23.833], [9.141, 0.169, 17.676], [5.537, 2.154, 20.147], [3.946, 7.323, 18.182], [3.806, 5.873, 22.076], [2.055, 8.361, 23.846], [3.699, 3.107, 15.495], [0.111, 4.288, 11.354], [2.77, 5.085, 16.698], [5.854, 7.972, 13.723], [5.842, 0.739, 13.716], [3.832, 9.748, 11.366], [9.102, 10.104, 15.735], [1.283, 0.792, 12.418], [0.318, 8.484, 19.671], [5.473, 4.893, 16.675], [2.348, 6.507, 14.422], [4.073, 5.006, 19.283], [0.154, 7.717, 14.558], [9.452, 5.333, 16.849], [9.056, 8.99, 14.148], [6.753, 3.346, 16.179], [7.141, 10.053, 18.078], [2.193, 9.799, 17.18], [0.794, 3.571, 15.833], [4.64, 9.749, 13.948], [1.161, 6.76, 12.605], [6.924, 4.598, 14.527], [2.413, 2.944, 16.716], [7.05, 2.153, 17.986], [7.814, 7.058, 13.905]]}, "run_times": ["melt and quench of 2 cells with the learned potential PET-MAD, 64 runs (169 atoms): 2,537 to 5,374 s each on 4 vCPUs (AMD EPYC, Intel Xeon).", "r²SCAN relaxation, 128 runs (169 atoms): 93 to 1,081 s each on 16 vCPUs (AMD EPYC, Intel Xeon).", "HSE06 single point, 4 runs (169 atoms): 486 to 819 s each on 16 vCPUs (AMD EPYC, Intel Xeon)."]}